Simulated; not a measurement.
{"formula": "Tb4GaSbS9", "space_group": "Aea2", "property": "relaxed structure and ground state", "method": {"name": "LAK", "program": "VASP 6.6.1", "in_general": "The crystal is relaxed with density functional theory in VASP, a plane-wave PAW code, using LAK, a meta-GGA functional, with spin. DFT starts from a learned potential's guess (PET-MAD or PET-OMat) where that lies near the starting structure, and from the starting structure too where the guess goes far. A few collinear magnetic orders are tried wherever a moment survives, and the relaxation keeps the starting symmetry unless such an order lowers it. All this is at 0 K, for perfectly ordered crystals, without zero-point energy, spin–orbit coupling, a Hubbard U or long-range dispersion forces. VASP gives the energies, forces and stresses, and our own optimiser moves the atoms and the cell, with the stress corrected for the finite cutoff.", "caveats": ["Holding 4f in the core can leave false steps in formation energy against La and Lu, which keep it in the valence. We haven't measured them in LAK. A frozen 4f shell overstates the lanthanides' contraction. In our r²SCAN tests against measured cells, insulators' volumes were typically 2% too large with Pr or Nd and 1 to 2% too small with Dy to Tm, against 0.5% too large with Y, La or Lu.", "Our PAW files hold the 4f electrons of Tb in the core, as those of a trivalent ion, so its 4f moments and levels are left out unless a method treats that shell by name."]}, "notes": ["Tb is calculated as trivalent, with its 4f electrons held in the core, so their moment and levels are left out.", "Holding 4f in the core can leave false steps in formation energy against La and Lu, which keep it in the valence. We haven't measured them in LAK. A frozen 4f shell overstates the lanthanides' contraction. In our r²SCAN tests against measured cells, insulators' volumes were typically 2% too large with Pr or Nd and 1 to 2% too small with Dy to Tm, against 0.5% too large with Y, La or Lu."], "structure": {"cell": {"a": 13.681, "b": 14.107, "c": 14.341}, "sites": [["Tb", "8b", 0.0977, 0.1696, 0], ["Tb", "8b", 0.1045, 0.1095, 0.4557], ["Tb", "8b", 0.1892, 0.1644, 0.7201], ["Tb", "8b", 0.1913, 0.3893, 0.4922], ["Ga", "8b", 0.0897, 0.3939, 0.2266], ["Sb", "8b", 0.1135, 0.4219, 0.7653], ["S", "4a", 0, 0, 0.008], ["S", "4a", 0, 0, 0.6357], ["S", "8b", 0.0166, 0.1897, 0.8178], ["S", "8b", 0.0712, 0.2553, 0.5736], ["S", "8b", 0.0821, 0.0933, 0.26], ["S", "8b", 0.099, 0.4106, 0.9361], ["S", "8b", 0.1867, 0.2994, 0.133], ["S", "8b", 0.1965, 0.4835, 0.315], ["S", "8b", 0.2449, 0.23, 0.3888], ["S", "8b", 0.2454, 0.0576, 0.0711]], "relaxed_in": "LAK", "starting_structure": "a measured one from the Crystallography Open Database", "before_relaxation": {"space_group": "Aea2", "cell": {"a": 13.53, "b": 13.85, "c": 14.05}, "sites": [["Tb", "8b", 0.1008, 0.1716, 0], ["Tb", "8b", 0.1036, 0.1113, 0.4472], ["Tb", "8b", 0.1824, 0.1658, 0.7167], ["Tb", "8b", 0.1864, 0.3908, 0.4897], ["Ga", "8b", 0.0919, 0.3949, 0.2266], ["Sb", "8b", 0.1129, 0.4203, 0.7594], ["S", "4a", 0, 0, 0.0079], ["S", "4a", 0, 0, 0.6345], ["S", "8b", 0.0088, 0.1957, 0.8211], ["S", "8b", 0.0681, 0.2531, 0.5738], ["S", "8b", 0.0814, 0.0941, 0.2491], ["S", "8b", 0.0994, 0.4105, 0.9327], ["S", "8b", 0.1901, 0.3014, 0.1312], ["S", "8b", 0.1971, 0.4887, 0.3149], ["S", "8b", 0.2458, 0.2342, 0.3837], ["S", "8b", 0.2489, 0.0573, 0.0688]]}}, "values": {"volume_Å3_per_atom": 23.06, "density_g_per_cm3": 5.36, "formation_energy_eV_per_atom": -1.787, "band_gap_eV": 2.86, "least_direct_gap_eV": 2.86, "magnetic_order_without_4f_moments": "none"}, "measured": ["Measured at an unlisted temperature: a = 13.530 Å, b = 13.850 Å and c = 14.050 Å (Chen et al., Journal of the American Chemical Society, 2011; COD 4105842). The relaxed volume is 5.1% larger. In the measured cell, the relaxed fractional coordinates put every atom within 0.16 Å of its measured place."], "notes_on_the_results": {"notes": ["Relaxed Tb₄GaSbS₉: space group Aea2, 60 atoms in the primitive cell, 23.06 Å³ per atom, 5.36 g/cm³", "Neighbours: Tb1 has 7 S (6 at 2.74 to 2.91 and 1 at 3.52 Å) [2 more S at 3.89 to 3.97 Å]. Tb2 has 7 S (6 at 2.70 to 2.83 and 1 at 3.33 Å) [2 more S at 3.83 Å]. Tb3 has 8 S (6 at 2.74 to 2.94 and 2 at 3.34 to 3.68 Å). Tb4 has 7 S at 2.73 to 3.06 Å. Ga has 4 S (1 at 2.28, 2 at 2.31 and 1 at 2.33 Å) [GaS₄ tetrahedron, angles 106 to 114°]. Sb has 4 S (2 at 2.46, 1 at 2.69 and 1 at 2.83 Å) [SbS₄, all to one side, with angles of 81 to 161°]. S1 has 4 Tb (2 at 2.74 and 2 at 3.06 Å). S2 has 2 Ga at 2.33 Å (112° apart) and 4 Tb (2 at 3.33 and 2 at 3.68 Å). S3 has 1 Ga at 2.28 Å and 2 Tb at 2.77 and 2.85 Å. S4 and S9 have 4 Tb at 2.70 to 2.94 Å. S5 has 2 Sb at 2.46 and 2.69 Å and 2 Tb at 2.83 and 3.34 Å. S6 has 1 Sb at 2.46 Å and 4 Tb (3 at 2.81 to 2.99 and 1 at 3.52 Å). S7 has 1 Ga at 2.31 Å and 3 Tb (1 at 2.84 and 2 at 2.91 Å). S8 has 1 Ga at 2.31 Å, 1 Sb at 2.83 Å and 2 Tb at 2.87 and 2.89 Å. S10 has 4 Tb (1 at 2.73, 1 at 2.74 and 2 at 2.76 Å). The shortest Tb–Sb distance is 3.80 Å, Sb–Sb 3.81 Å, Ga–Ga 3.87 Å and Tb–Ga 3.90 Å.", "Formation energy: −1.787 eV per atom, from hcp Tb (space group P6_3/mmc, with weak ferromagnetic 5d moments in LAK), α-Ga (space group Cmce), rhombohedral Sb (space group R-3m) and orthorhombic S₈ (space group Fddd).", "Magnetism: no moments survive from a start with parallel spins. Tb's 4f moment is left out, since its 4f electrons are held in the core.", "Band gap (LAK): 2.86 eV, direct, at the zone-boundary point k = (0, 0, 1). The valence bands are as high at a point near k = (0.36, 0.01, 0), to within 0.01 eV. Here k is in the reciprocal axes of the conventional cell."]}, "run_times": {"this_calculation": ["The learned potential PET-OMat, first guess at the structure, which DFT may not use (60 atoms): 9 s on 4 vCPUs (AMD EPYC).", "VASP, LAK single point, 2 runs (60 atoms): 18 min (4 k-points, spin-polarised, light settings) and 22 min (3×3×3 k-mesh) on 16 vCPUs.", "The learned potential PET-OMat, finite-difference Hessian to precondition DFT's relaxation (60 atoms): 21 s on 4 vCPUs (Intel Xeon).", "VASP, LAK relaxation (60 atoms, 4 k-points, 12 steps): 70 min on 16 vCPUs (Intel Xeon).", "VASP, LAK single point with band energies (60 atoms, 8 k-points, bands at 51 k-points): 93 min on 16 vCPUs (Intel Xeon).", "Together these used 54 vCPU-hours."]}}